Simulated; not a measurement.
{"material": "VAu₂ on AlN(10-10)", "family": "contacts to nitride semiconductors", "design": {"semiconductor": "AlN", "face": "(10-10)", "contact": "VAu2"}, "name": "VAu₂ on AlN(10-10)", "semiconductor": "AlN", "semiconductor_face": "(10-10)", "contact": "VAu2", "contact_structure": "relaxed from COD 1510476", "contact_space_group": "Cmcm", "spin": "none, so any magnetic order is left out", "terminating_element": null, "segregated_element": null, "method": "Periodic cells of alternating semiconductor and contact, each with two interfaces and its own orientation of the contact, which takes the strain. The learned potential PET-MAD chose each cell's endings and arrangement. Our DFT code then relaxed all but the semiconductor's middle in r²SCAN (PAW, 480 eV). A barrier joins r²SCAN's Fermi level to the bulk's HSE06 band edges through the electrostatic potential in that middle, with spin–orbit coupling in the valence edge. It and the interface energy are means of the cell's two interfaces. The interface energy is against the bulk semiconductor and the strained contact, whose strain energy is the learned potential's, at the chemical potentials given, which are in the middle of any range that is left free, and against the pure element for any added atoms. That with no reservoir has each cell at the potentials that favour it least, of those that the two crystals allow. A relaxation has settled once its forces are under 0.12 eV/Å and the next step promises under 0.03 eV, or once they are under 0.35 eV/Å and two steps have gained under 0.03 eV.", "check_against_measurements": {"summary": "This method failed its comparison with measurements on such contacts. Against published electron barriers of 13 contacts on GaN and AlN, it was 1.16 eV off (root mean square), though studies of n-type and p-type layers differ by more than that among themselves. Within one study, the difference between two contacts was 1.00 eV off, which is worse than the 0.42 eV of predicting none. AlGaN₂, BN, most compounds and interface energies are unchecked. That comparison came before the search was made to favour stoichiometric faces, and a rerun of most of its cases was still worse than predicting none. The calculated gaps of GaN and AlN are 3.15 and 5.61 eV, against a measured 3.43 (Liu et al., MRS Proceedings) and 6.02 (Physical Review B 82, 075208, 2010). So these values are this method's, and aren't known to be a real contact's.", "properties": {}}, "notes": ["every interface is clean and at 0 K; the search lets the outer 3 to 4 Å of each crystal mix, which for a reactive metal can take up most or all of the contact, as that may be only 11 Å thick", "the search is short and can miss the lowest arrangement, and the barriers have no image lowering or band bending", "the k-mesh is shifted to leave out the zone's centre, so states at a band's very edge aren't sampled; a negative barrier means that the Fermi level lies in the band, and its size is rough", "VASP supplied the band edges' small steps from the k-mesh to the true extrema, and the spin–orbit shift", "in choosing the cells, any more or less N than a stoichiometric face has was priced at whichever end of the semiconductor's range of chemical potentials favours it least"], "electron_barrier_eV": 2.65, "hole_barrier_eV": 2.96, "hse06_band_gap_eV": 5.61, "interface_energy_J_per_m2": 1.64, "interface_energy_with_no_reservoir_J_per_m2": 1.64, "values_are": "means over the cells", "cells_without_a_result": 0, "barrier_standard_error_eV": 0.16, "barrier_standard_error_is": "from the 0.27 eV by which such a contact's cells usually scatter", "chemical_potentials_against_the_elements_eV": {"Al": -1.63, "N": -1.63, "V": 0.02, "Au": 0.02}, "cells": [{"contact_face": "(112)", "contact_strains_percent": [2.3, -3.3], "area_angstrom2": 46.3, "formula": "Al54Au25N54V13", "electron_barrier_eV": 2.52, "hole_barrier_eV": 3.09, "interface_energy_J_per_m2": 1.45, "rough_electron_barriers_at_the_semiconductors_upper_and_lower_faces_from_the_field_in_its_middle_eV": [2.35, 2.69], "k_mesh": [6, 4, 1], "largest_force_eV_per_angstrom": 0.156, "relaxation_settled": true, "thickest_mixed_layer_angstrom": 0.0, "contact_atoms": 38, "contact_atoms_over_3.6_angstrom_from_the_semiconductors": 26, "structure_from_the_learned_potential": {"lattice_angstrom": [[0.0, 4.974, 0.0], [-9.318, 0.0, 0.0], [-3.558, 1.247, 38.334]], "species": ["Au", "Au", "V", "Au", "Au", "Au", "Au", "Au", "V", "Au", "V", "Al", "N", "Al", "N", "N", "Al", "Al", "N", "N", "Al", "Al", "N", "N", "Al", "N", "Al", "N", "Al", "N", "N", "N", "Al", "Al", "Al", "Al", "N", "Al", "N", "Al", "N", "Al", "N", "Al", "N", "Al", "N", "Al", "N", "Al", "N", "Al", "N", "Al", "N", "Al", "N", "Al", "N", "Al", "N", "Al", "N", "Al", "N", "Al", "N", "Al", "N", "Al", "N", "Al", "N", "Al", "N", "Al", "N", "Al", "N", "Al", "N", "Al", "N", "Al", "N", "Al", "N", "Al", "N", "Al", "N", "Al", "N", "Al", "N", "Al", "Al", "Al", "N", "N", "N", "Al", "N", "Al", "N", "Al", "N", "Al", "N", "N", "Al", "N", "Al", "N", "Al", "N", "Al", "Al", "N", "V", "V", "V", "Au", "Au", "Au", "Au", "Au", "V", "Au", "Au", "V", "Au", "Au", "V", "Au", "Au", "V", "Au", "Au", "V", "Au", "Au", "V", "Au", "Au", "V"], "cartesian_positions_angstrom": [[-4.992, 2.947, -15.823], [-0.699, 1.753, -15.85], [-6.456, 0.481, -15.486], [-1.976, 4.07, -15.515], [-7.641, 3.038, -14.826], [-4.321, 4.936, -13.897], [-8.423, 0.48, -13.719], [-1.738, 0.582, -13.21], [-0.452, 2.985, -13.114], [-5.964, 1.857, -13.065], [-2.818, 2.926, -13.064], [-6.199, 4.988, -11.254], [-0.034, 3.095, -11.262], [-0.019, 0.048, -11.206], [-6.206, 3.142, -11.187], [-3.1, 3.094, -11.208], [-3.098, 5.001, -11.156], [-7.748, 2.514, -10.372], [-7.768, 0.613, -10.353], [-4.65, 0.61, -10.319], [-4.69, 2.508, -10.328], [-1.552, 2.484, -10.293], [-1.547, 0.599, -10.241], [-7.777, 3.084, -8.563], [-7.766, 4.982, -8.524], [-4.652, 3.085, -8.534], [-4.661, 4.981, -8.5], [-1.553, 3.079, -8.521], [-1.549, 4.972, -8.456], [-6.218, 0.602, -7.639], [-9.306, 0.598, -7.618], [-3.112, 0.597, -7.613], [-6.219, 2.503, -7.635], [-9.309, 2.495, -7.619], [-3.112, 2.493, -7.611], [-6.213, 0.016, -5.826], [-6.214, 3.089, -5.845], [-3.108, 0.01, -5.811], [-3.106, 3.087, -5.832], [0.004, 0.011, -5.815], [0.001, 3.086, -5.837], [-7.765, 2.501, -4.931], [-7.765, 0.602, -4.931], [-4.659, 2.501, -4.931], [-4.659, 0.602, -4.931], [-1.553, 2.501, -4.931], [-1.553, 0.602, -4.931], [-4.659, 0.014, -3.138], [-4.659, 3.089, -3.138], [-1.553, 0.014, -3.138], [-1.553, 3.089, -3.138], [-7.765, 0.014, -3.138], [-7.765, 3.089, -3.138], [-6.212, 2.501, -2.242], [-6.212, 0.602, -2.242], [-3.106, 2.501, -2.242], [-3.106, 0.602, -2.242], [0.0, 2.501, -2.242], [0.0, 0.602, -2.242], [-3.106, 0.014, -0.448], [-3.106, 3.089, -0.448], [0.0, 0.014, -0.448], [0.0, 3.089, -0.448], [-6.212, 0.014, -0.448], [-6.212, 3.089, -0.448], [-4.659, 2.501, 0.448], [-4.659, 0.602, 0.448], [-1.553, 2.501, 0.448], [-1.553, 0.602, 0.448], [-7.765, 2.501, 0.448], [-7.765, 0.602, 0.448], [-1.553, 0.014, 2.242], [-1.553, 3.089, 2.242], [-7.765, 0.014, 2.242], [-7.765, 3.089, 2.242], [-4.659, 0.014, 2.242], [-4.659, 3.089, 2.242], [-3.106, 2.501, 3.138], [-3.106, 0.602, 3.138], [0.0, 2.501, 3.138], [0.0, 0.602, 3.138], [-6.212, 2.501, 3.138], [-6.212, 0.602, 3.138], [0.0, 0.014, 4.931], [0.0, 3.089, 4.931], [-6.212, 0.014, 4.931], [-6.212, 3.089, 4.931], [-3.106, 0.014, 4.931], [-3.106, 3.089, 4.931], [-1.547, 2.5, 5.817], [-1.547, 0.601, 5.846], [-7.77, 2.503, 5.822], [-7.769, 0.603, 5.85], [-4.661, 2.498, 5.804], [-4.66, 0.603, 5.83], [-4.663, 4.979, 7.6], [-1.53, 4.982, 7.624], [-7.775, 4.988, 7.632], [-4.663, 3.084, 7.608], [-1.534, 3.085, 7.63], [-7.783, 3.09, 7.638], [-3.102, 2.485, 8.454], [-3.1, 0.593, 8.499], [-6.22, 2.496, 8.476], [-6.213, 0.601, 8.53], [-0.001, 2.498, 8.544], [-9.311, 0.595, 8.608], [-3.093, 4.962, 10.256], [-3.103, 3.078, 10.245], [-6.226, 3.102, 10.272], [-6.211, 4.985, 10.303], [-0.016, 3.092, 10.4], [-9.301, 4.996, 10.417], [-4.634, 0.59, 11.148], [-4.654, 2.512, 11.139], [-1.585, 0.596, 11.242], [-1.608, 2.508, 11.243], [-7.737, 2.56, 11.276], [-7.709, 0.635, 11.311], [-4.501, 0.436, 13.032], [-2.165, 0.328, 13.058], [-7.288, 0.625, 13.204], [-5.843, 2.884, 13.329], [-3.041, 2.869, 13.395], [-8.577, 3.317, 13.646], [-0.216, 0.916, 14.567], [-5.845, 4.69, 15.368], [-1.286, 3.524, 15.424], [-7.215, 1.958, 15.868], [-2.884, 0.931, 15.643], [-8.557, 4.263, 16.47], [-3.782, 3.398, 16.613], [-0.358, 1.853, 17.35], [-4.826, 1.044, 17.539], [-1.464, 4.304, 18.03], [-6.305, 3.416, 18.005], [-2.901, 1.685, 18.514], [-7.483, 0.854, 18.728], [-3.955, 4.285, 19.484], [-8.511, 3.449, 19.711], [-5.096, 1.742, 20.18], [-0.625, 0.82, 20.239], [-6.563, 4.105, 20.64], [-1.799, 3.246, 20.858], [-7.562, 1.761, 21.566], [-2.892, 0.851, 21.706]]}, "structure_relaxed_in_r2scan": {"lattice_angstrom": [[0.0, 4.974, 0.0], [-9.318, 0.0, 0.0], [-3.498, 1.282, 38.236]], "species": ["Au", "Au", "V", "Au", "Au", "Au", "Au", "Au", "V", "Au", "V", "Al", "N", "Al", "N", "N", "Al", "Al", "N", "N", "Al", "Al", "N", "N", "Al", "N", "Al", "N", "Al", "N", "N", "N", "Al", "Al", "Al", "Al", "N", "Al", "N", "Al", "N", "Al", "N", "Al", "N", "Al", "N", "Al", "N", "Al", "N", "Al", "N", "Al", "N", "Al", "N", "Al", "N", "Al", "N", "Al", "N", "Al", "N", "Al", "N", "Al", "N", "Al", "N", "Al", "N", "Al", "N", "Al", "N", "Al", "N", "Al", "N", "Al", "N", "Al", "N", "Al", "N", "Al", "N", "Al", "N", "Al", "N", "Al", "N", "Al", "Al", "Al", "N", "N", "N", "Al", "N", "Al", "N", "Al", "N", "Al", "N", "N", "Al", "N", "Al", "N", "Al", "N", "Al", "Al", "N", "V", "V", "V", "Au", "Au", "Au", "Au", "Au", "V", "Au", "Au", "V", "Au", "Au", "V", "Au", "Au", "V", "Au", "Au", "V", "Au", "Au", "V", "Au", "Au", "V"], "cartesian_positions_angstrom": [[-5.023, 2.956, -15.845], [-0.73, 1.781, -15.84], [-6.503, 0.486, -15.497], [-2.011, 4.099, -15.507], [-7.645, 3.027, -14.816], [-4.329, 4.984, -13.945], [-8.461, 0.478, -13.768], [-1.751, 0.602, -13.192], [-0.47, 2.996, -13.118], [-6.007, 1.844, -13.041], [-2.796, 2.978, -13.094], [-6.191, 4.995, -11.26], [-0.042, 3.114, -11.252], [-0.024, 0.067, -11.223], [-6.206, 3.152, -11.174], [-3.094, 3.11, -11.21], [-3.082, 5.02, -11.157], [-7.752, 2.523, -10.388], [-7.767, 0.622, -10.352], [-4.643, 0.62, -10.31], [-4.685, 2.516, -10.347], [-1.555, 2.502, -10.29], [-1.54, 0.621, -10.216], [-7.778, 3.09, -8.558], [-7.766, 4.99, -8.544], [-4.648, 3.089, -8.532], [-4.657, 4.986, -8.516], [-1.552, 3.091, -8.503], [-1.546, 4.982, -8.46], [-6.216, 0.604, -7.638], [-9.3, 0.603, -7.609], [-3.113, 0.602, -7.604], [-6.218, 2.507, -7.649], [-9.308, 2.5, -7.624], [-3.111, 2.498, -7.616], [-6.214, 0.016, -5.838], [-6.214, 3.088, -5.843], [-3.109, 0.012, -5.818], [-3.106, 3.089, -5.824], [0.006, 0.013, -5.822], [0.001, 3.089, -5.828], [-7.765, 2.501, -4.931], [-7.765, 0.602, -4.931], [-4.659, 2.501, -4.931], [-4.659, 0.602, -4.931], [-1.553, 2.501, -4.931], [-1.553, 0.602, -4.931], [-4.659, 0.014, -3.138], [-4.659, 3.089, -3.138], [-1.553, 0.014, -3.138], [-1.553, 3.089, -3.138], [-7.765, 0.014, -3.138], [-7.765, 3.089, -3.138], [-6.212, 2.501, -2.242], [-6.212, 0.602, -2.242], [-3.106, 2.501, -2.242], [-3.106, 0.602, -2.242], [0.0, 2.501, -2.242], [0.0, 0.602, -2.242], [-3.106, 0.014, -0.448], [-3.106, 3.089, -0.448], [0.0, 0.014, -0.448], [0.0, 3.089, -0.448], [-6.212, 0.014, -0.448], [-6.212, 3.089, -0.448], [-4.659, 2.501, 0.448], [-4.659, 0.602, 0.448], [-1.553, 2.501, 0.448], [-1.553, 0.602, 0.448], [-7.765, 2.501, 0.448], [-7.765, 0.602, 0.448], [-1.553, 0.014, 2.242], [-1.553, 3.089, 2.242], [-7.765, 0.014, 2.242], [-7.765, 3.089, 2.242], [-4.659, 0.014, 2.242], [-4.659, 3.089, 2.242], [-3.106, 2.501, 3.138], [-3.106, 0.602, 3.138], [0.0, 2.501, 3.138], [0.0, 0.602, 3.138], [-6.212, 2.501, 3.138], [-6.212, 0.602, 3.138], [0.0, 0.014, 4.931], [0.0, 3.089, 4.931], [-6.212, 0.014, 4.931], [-6.212, 3.089, 4.931], [-3.106, 0.014, 4.931], [-3.106, 3.089, 4.931], [-1.546, 2.501, 5.828], [-1.546, 0.601, 5.837], [-7.771, 2.503, 5.834], [-7.769, 0.601, 5.845], [-4.662, 2.498, 5.813], [-4.661, 0.603, 5.82], [-4.668, 4.984, 7.606], [-1.534, 4.987, 7.633], [-7.779, 4.991, 7.646], [-4.672, 3.088, 7.6], [-1.536, 3.088, 7.626], [-7.79, 3.09, 7.635], [-3.11, 2.492, 8.466], [-3.107, 0.601, 8.477], [-6.226, 2.502, 8.494], [-6.216, 0.607, 8.521], [-0.008, 2.505, 8.571], [-9.315, 0.6, 8.6], [-3.101, 4.978, 10.254], [-3.124, 3.097, 10.23], [-6.235, 3.114, 10.266], [-6.204, 4.993, 10.314], [-0.03, 3.102, 10.402], [-9.315, 5.007, 10.438], [-4.63, 0.604, 11.14], [-4.665, 2.513, 11.148], [-1.606, 0.614, 11.221], [-1.638, 2.519, 11.248], [-7.745, 2.575, 11.29], [-7.706, 0.646, 11.291], [-4.356, 0.422, 13.053], [-2.206, 0.347, 13.071], [-7.3, 0.611, 13.188], [-5.765, 2.793, 13.377], [-3.001, 2.893, 13.416], [-8.446, 3.277, 13.712], [-0.213, 0.9, 14.56], [-5.842, 4.664, 15.331], [-1.184, 3.44, 15.4], [-7.174, 1.924, 15.889], [-2.811, 0.891, 15.704], [-8.515, 4.303, 16.432], [-3.779, 3.349, 16.542], [-0.285, 1.877, 17.36], [-4.842, 1.01, 17.49], [-1.438, 4.318, 17.968], [-6.281, 3.406, 17.986], [-2.825, 1.73, 18.494], [-7.455, 0.832, 18.718], [-3.897, 4.32, 19.389], [-8.528, 3.443, 19.619], [-5.036, 1.782, 20.094], [-0.614, 0.822, 20.171], [-6.453, 4.142, 20.588], [-1.786, 3.248, 20.774], [-7.519, 1.818, 21.468], [-2.902, 0.842, 21.638]]}}, {"contact_face": "(201)", "contact_strains_percent": [1.8, -0.8], "area_angstrom2": 61.8, "formula": "Al72Au31N72V18", "electron_barrier_eV": 2.58, "hole_barrier_eV": 3.03, "interface_energy_J_per_m2": 1.68, "rough_electron_barriers_at_the_semiconductors_upper_and_lower_faces_from_the_field_in_its_middle_eV": [2.43, 2.72], "k_mesh": [6, 2, 1], "largest_force_eV_per_angstrom": 0.099, "relaxation_settled": true, "thickest_mixed_layer_angstrom": 0.0, "contact_atoms": 49, "contact_atoms_over_3.6_angstrom_from_the_semiconductors": 33, "structure_from_the_learned_potential": {"lattice_angstrom": [[0.0, 4.974, 0.0], [-12.424, 0.0, 0.0], [0.376, -1.675, 37.755]], "species": ["Au", "Au", "Au", "Au", "V", "V", "Au", "Au", "Au", "Au", "Au", "V", "V", "V", "Au", "N", "N", "Al", "Al", "N", "Al", "Al", "N", "Al", "N", "N", "Al", "Al", "N", "N", "Al", "N", "Al", "N", "N", "Al", "Al", "Al", "N", "N", "N", "N", "N", "Al", "Al", "Al", "Al", "Al", "N", "Al", "N", "Al", "N", "Al", "N", "Al", "N", "Al", "N", "Al", "N", "Al", "N", "Al", "N", "Al", "N", "Al", "N", "Al", "N", "Al", "N", "Al", "N", "Al", "N", "Al", "N", "Al", "N", "Al", "N", "Al", "N", "Al", "N", "Al", "N", "Al", "N", "Al", "N", "Al", "N", "Al", "N", "Al", "N", "Al", "N", "Al", "N", "Al", "N", "Al", "N", "Al", "N", "Al", "N", "Al", "N", "Al", "N", "Al", "N", "Al", "N", "Al", "N", "Al", "N", "Al", "N", "Al", "N", "Al", "Al", "Al", "Al", "N", "N", "N", "N", "N", "Al", "Al", "N", "Al", "Al", "N", "N", "Al", "N", "N", "Al", "Al", "N", "N", "Al", "Al", "N", "N", "Al", "N", "Al", "Al", "N", "V", "V", "V", "V", "Au", "Au", "Au", "Au", "Au", "V", "Au", "Au", "Au", "Au", "V", "V", "Au", "Au", "Au", "Au", "V", "V", "Au", "Au", "Au", "Au", "V", "V", "Au", "Au", "Au", "Au", "V", "V"], "cartesian_positions_angstrom": [[-0.421, 4.378, -16.079], [-6.662, 1.71, -15.878], [-4.065, 2.666, -15.52], [-9.932, 0.255, -15.626], [-7.498, 4.058, -15.301], [-1.515, 1.806, -15.181], [-10.84, 2.784, -14.626], [-2.393, 4.484, -14.05], [-5.153, 0.19, -13.852], [-11.953, 0.476, -13.566], [-7.941, 0.599, -13.285], [-6.457, 2.839, -13.193], [-8.813, 2.986, -13.158], [-0.412, 2.99, -13.073], [-2.933, 1.97, -12.976], [-6.224, 3.098, -11.266], [-9.292, 3.126, -11.262], [-6.212, 4.997, -11.246], [-3.119, 4.978, -11.226], [-0.044, 3.081, -11.228], [-9.264, 5.017, -11.177], [0.001, 5.014, -11.178], [-3.133, 3.133, -11.072], [-10.855, 2.506, -10.375], [-4.683, 0.605, -10.335], [-10.842, 0.611, -10.344], [-4.682, 2.498, -10.319], [-7.749, 2.501, -10.318], [-1.55, 0.594, -10.307], [-7.732, 0.611, -10.262], [-1.599, 2.484, -10.27], [-10.867, 3.083, -8.58], [-4.668, 4.977, -8.51], [-7.766, 3.083, -8.536], [-4.682, 3.081, -8.527], [-10.862, 4.983, -8.507], [-1.557, 4.971, -8.492], [-7.752, 4.976, -8.473], [-1.546, 3.078, -8.503], [-12.415, 0.597, -7.636], [-3.112, 0.597, -7.632], [-9.319, 0.6, -7.627], [-6.208, 0.6, -7.611], [-9.32, 2.498, -7.628], [-12.414, 2.496, -7.621], [-3.119, 2.497, -7.615], [-6.216, 2.494, -7.606], [-6.209, 0.011, -5.811], [-6.215, 3.088, -5.829], [-3.108, 0.012, -5.82], [-3.108, 3.088, -5.835], [0.002, 0.013, -5.82], [0.006, 3.088, -5.84], [-9.318, 0.013, -5.816], [-9.32, 3.088, -5.845], [-7.765, 2.501, -4.931], [-7.765, 0.602, -4.931], [-4.659, 2.501, -4.931], [-4.659, 0.602, -4.931], [-1.553, 2.501, -4.931], [-1.553, 0.602, -4.931], [-10.871, 2.501, -4.931], [-10.871, 0.602, -4.931], [-4.659, 0.014, -3.138], [-4.659, 3.089, -3.138], [-1.553, 0.014, -3.138], [-1.553, 3.089, -3.138], [-10.871, 0.014, -3.138], [-10.871, 3.089, -3.138], [-7.765, 0.014, -3.138], [-7.765, 3.089, -3.138], [-6.212, 2.501, -2.242], [-6.212, 0.602, -2.242], [-3.106, 2.501, -2.242], [-3.106, 0.602, -2.242], [0.0, 2.501, -2.242], [0.0, 0.602, -2.242], [-9.318, 2.501, -2.242], [-9.318, 0.602, -2.242], [-3.106, 0.014, -0.448], [-3.106, 3.089, -0.448], [0.0, 0.014, -0.448], [0.0, 3.089, -0.448], [-9.318, 0.014, -0.448], [-9.318, 3.089, -0.448], [-6.212, 0.014, -0.448], [-6.212, 3.089, -0.448], [-4.659, 2.501, 0.448], [-4.659, 0.602, 0.448], [-1.553, 2.501, 0.448], [-1.553, 0.602, 0.448], [-10.871, 2.501, 0.448], [-10.871, 0.602, 0.448], [-7.765, 2.501, 0.448], [-7.765, 0.602, 0.448], [-1.553, 0.014, 2.242], [-1.553, 3.089, 2.242], [-10.871, 0.014, 2.242], [-10.871, 3.089, 2.242], [-7.765, 0.014, 2.242], [-7.765, 3.089, 2.242], [-4.659, 0.014, 2.242], [-4.659, 3.089, 2.242], [-3.106, 2.501, 3.138], [-3.106, 0.602, 3.138], [0.0, 2.501, 3.138], [0.0, 0.602, 3.138], [-9.318, 2.501, 3.138], [-9.318, 0.602, 3.138], [-6.212, 2.501, 3.138], [-6.212, 0.602, 3.138], [0.0, 0.014, 4.931], [0.0, 3.089, 4.931], [-9.318, 0.014, 4.931], [-9.318, 3.089, 4.931], [-6.212, 0.014, 4.931], [-6.212, 3.089, 4.931], [-3.106, 0.014, 4.931], [-3.106, 3.089, 4.931], [-1.549, 2.502, 5.81], [-1.55, 0.606, 5.827], [-10.871, 2.5, 5.814], [-10.869, 0.603, 5.838], [-7.764, 2.499, 5.82], [-7.764, 0.599, 5.85], [-4.664, 2.5, 5.817], [-4.665, 0.601, 5.842], [-1.537, 4.99, 7.597], [-10.862, 4.982, 7.613], [-4.675, 4.983, 7.621], [-7.762, 4.976, 7.632], [-10.869, 3.086, 7.623], [-1.539, 3.094, 7.62], [-7.766, 3.078, 7.633], [-4.68, 3.084, 7.633], [-3.098, 0.606, 8.484], [-3.103, 2.498, 8.46], [-9.324, 2.484, 8.497], [-12.41, 0.608, 8.53], [-12.413, 2.506, 8.507], [-6.229, 2.483, 8.521], [-9.315, 0.587, 8.548], [-6.22, 0.581, 8.589], [-3.072, 4.992, 10.238], [-3.109, 3.104, 10.26], [-9.337, 3.073, 10.293], [-12.402, 5.008, 10.306], [-9.32, 4.962, 10.326], [-12.405, 3.119, 10.339], [-6.251, 3.066, 10.363], [-6.208, 4.967, 10.392], [-4.645, 2.472, 11.15], [-1.534, 0.681, 11.14], [-4.59, 0.582, 11.177], [-1.564, 2.591, 11.184], [-10.865, 0.598, 11.237], [-7.82, 2.497, 11.253], [-10.866, 2.525, 11.287], [-7.792, 0.576, 11.313], [-4.014, 0.151, 13.004], [-1.638, 0.596, 13.048], [-10.659, 0.328, 13.124], [-8.308, 0.393, 13.172], [-9.2, 2.903, 13.402], [-5.103, 2.67, 13.546], [-2.268, 3.159, 13.615], [-11.944, 2.726, 13.818], [-6.138, 0.171, 14.512], [-3.072, 1.048, 15.056], [-0.319, 0.196, 15.29], [-7.123, 2.649, 15.416], [-9.948, 0.878, 15.628], [-3.959, 3.53, 15.941], [-1.307, 2.555, 16.33], [-7.604, 0.039, 16.709], [-5.039, 1.028, 17.023], [-11.201, 3.406, 16.793], [-8.664, 2.625, 17.564], [-2.23, 0.236, 17.453], [-6.009, 3.572, 17.934], [-12.106, 1.118, 17.909], [-3.342, 2.753, 18.538], [-9.649, 0.179, 18.504], [-6.812, 0.956, 19.132], [-0.624, 3.452, 18.951], [-4.233, 0.119, 19.654], [-10.541, 2.578, 19.546], [-1.713, 1.035, 20.107], [-7.849, 3.462, 20.039], [-5.148, 2.729, 20.635], [-11.456, 0.204, 20.595], [-2.636, 3.671, 21.074], [-8.795, 1.062, 21.034]]}, "structure_relaxed_in_r2scan": {"lattice_angstrom": [[0.0, 4.974, 0.0], [-12.424, 0.0, 0.0], [0.497, -1.591, 37.715]], "species": ["Au", "Au", "Au", "Au", "V", "V", "Au", "Au", "Au", "Au", "Au", "V", "V", "V", "Au", "N", "N", "Al", "Al", "N", "Al", "Al", "N", "Al", "N", "N", "Al", "Al", "N", "N", "Al", "N", "Al", "N", "N", "Al", "Al", "Al", "N", "N", "N", "N", "N", "Al", "Al", "Al", "Al", "Al", "N", "Al", "N", "Al", "N", "Al", "N", "Al", "N", "Al", "N", "Al", "N", "Al", "N", "Al", "N", "Al", "N", "Al", "N", "Al", "N", "Al", "N", "Al", "N", "Al", "N", "Al", "N", "Al", "N", "Al", "N", "Al", "N", "Al", "N", "Al", "N", "Al", "N", "Al", "N", "Al", "N", "Al", "N", "Al", "N", "Al", "N", "Al", "N", "Al", "N", "Al", "N", "Al", "N", "Al", "N", "Al", "N", "Al", "N", "Al", "N", "Al", "N", "Al", "N", "Al", "N", "Al", "N", "Al", "N", "Al", "Al", "Al", "Al", "N", "N", "N", "N", "N", "Al", "Al", "N", "Al", "Al", "N", "N", "Al", "N", "N", "Al", "Al", "N", "N", "Al", "Al", "N", "N", "Al", "N", "Al", "Al", "N", "V", "V", "V", "V", "Au", "Au", "Au", "Au", "Au", "V", "Au", "Au", "Au", "Au", "V", "V", "Au", "Au", "Au", "Au", "V", "V", "Au", "Au", "Au", "Au", "V", "V", "Au", "Au", "Au", "Au", "V", "V"], "cartesian_positions_angstrom": [[-0.376, 4.419, -16.09], [-6.441, 1.587, -15.804], [-3.939, 2.761, -15.549], [-9.872, 0.061, -15.487], [-7.362, 3.949, -15.314], [-1.366, 1.928, -15.104], [-10.879, 2.581, -14.641], [-2.346, 4.578, -14.106], [-5.056, 0.179, -13.712], [-11.985, 0.419, -13.548], [-7.886, 0.602, -13.328], [-6.494, 2.849, -13.194], [-8.831, 3.048, -13.193], [-0.421, 3.045, -13.078], [-2.973, 2.05, -12.978], [-6.227, 3.117, -11.246], [-9.286, 3.137, -11.273], [-6.214, 5.012, -11.242], [-3.132, 5.0, -11.247], [-0.049, 3.091, -11.186], [-9.243, 5.038, -11.21], [0.015, 5.019, -11.16], [-3.131, 3.154, -11.051], [-10.855, 2.521, -10.394], [-4.684, 0.621, -10.312], [-10.819, 0.626, -10.335], [-4.683, 2.51, -10.327], [-7.752, 2.52, -10.33], [-1.554, 0.61, -10.306], [-7.733, 0.633, -10.252], [-1.596, 2.498, -10.276], [-10.861, 3.093, -8.57], [-4.669, 4.986, -8.522], [-7.766, 3.096, -8.525], [-4.684, 3.09, -8.511], [-10.852, 4.993, -8.526], [-1.559, 4.982, -8.514], [-7.753, 4.99, -8.487], [-1.548, 3.089, -8.488], [-12.411, 0.602, -7.636], [-3.111, 0.603, -7.625], [-9.317, 0.607, -7.615], [-6.208, 0.606, -7.602], [-9.318, 2.506, -7.636], [-12.411, 2.504, -7.634], [-3.119, 2.504, -7.623], [-6.218, 2.501, -7.614], [-6.21, 0.013, -5.821], [-6.215, 3.09, -5.82], [-3.108, 0.014, -5.831], [-3.108, 3.089, -5.825], [0.002, 0.015, -5.835], [0.006, 3.088, -5.834], [-9.318, 0.015, -5.825], [-9.32, 3.09, -5.836], [-7.765, 2.501, -4.931], [-7.765, 0.602, -4.931], [-4.659, 2.501, -4.931], [-4.659, 0.602, -4.931], [-1.553, 2.501, -4.931], [-1.553, 0.602, -4.931], [-10.871, 2.501, -4.931], [-10.871, 0.602, -4.931], [-4.659, 0.014, -3.138], [-4.659, 3.089, -3.138], [-1.553, 0.014, -3.138], [-1.553, 3.089, -3.138], [-10.871, 0.014, -3.138], [-10.871, 3.089, -3.138], [-7.765, 0.014, -3.138], [-7.765, 3.089, -3.138], [-6.212, 2.501, -2.242], [-6.212, 0.602, -2.242], [-3.106, 2.501, -2.242], [-3.106, 0.602, -2.242], [0.0, 2.501, -2.242], [0.0, 0.602, -2.242], [-9.318, 2.501, -2.242], [-9.318, 0.602, -2.242], [-3.106, 0.014, -0.448], [-3.106, 3.089, -0.448], [0.0, 0.014, -0.448], [0.0, 3.089, -0.448], [-9.318, 0.014, -0.448], [-9.318, 3.089, -0.448], [-6.212, 0.014, -0.448], [-6.212, 3.089, -0.448], [-4.659, 2.501, 0.448], [-4.659, 0.602, 0.448], [-1.553, 2.501, 0.448], [-1.553, 0.602, 0.448], [-10.871, 2.501, 0.448], [-10.871, 0.602, 0.448], [-7.765, 2.501, 0.448], [-7.765, 0.602, 0.448], [-1.553, 0.014, 2.242], [-1.553, 3.089, 2.242], [-10.871, 0.014, 2.242], [-10.871, 3.089, 2.242], [-7.765, 0.014, 2.242], [-7.765, 3.089, 2.242], [-4.659, 0.014, 2.242], [-4.659, 3.089, 2.242], [-3.106, 2.501, 3.138], [-3.106, 0.602, 3.138], [0.0, 2.501, 3.138], [0.0, 0.602, 3.138], [-9.318, 2.501, 3.138], [-9.318, 0.602, 3.138], [-6.212, 2.501, 3.138], [-6.212, 0.602, 3.138], [0.0, 0.014, 4.931], [0.0, 3.089, 4.931], [-9.318, 0.014, 4.931], [-9.318, 3.089, 4.931], [-6.212, 0.014, 4.931], [-6.212, 3.089, 4.931], [-3.106, 0.014, 4.931], [-3.106, 3.089, 4.931], [-1.549, 2.502, 5.823], [-1.548, 0.605, 5.823], [-10.873, 2.501, 5.825], [-10.87, 0.603, 5.83], [-7.764, 2.5, 5.829], [-7.763, 0.599, 5.84], [-4.666, 2.5, 5.828], [-4.665, 0.6, 5.833], [-1.535, 4.992, 7.611], [-10.864, 4.989, 7.623], [-4.68, 4.986, 7.629], [-7.764, 4.984, 7.64], [-10.878, 3.092, 7.614], [-1.541, 3.094, 7.618], [-7.77, 3.085, 7.623], [-4.685, 3.085, 7.625], [-3.101, 0.608, 8.466], [-3.11, 2.498, 8.474], [-9.33, 2.498, 8.505], [-12.408, 0.61, 8.532], [-12.416, 2.51, 8.531], [-6.236, 2.493, 8.54], [-9.318, 0.602, 8.532], [-6.222, 0.591, 8.576], [-3.072, 4.997, 10.239], [-3.121, 3.11, 10.246], [-9.35, 3.105, 10.27], [-12.388, 5.014, 10.336], [-9.321, 4.99, 10.333], [-12.412, 3.125, 10.336], [-6.263, 3.081, 10.353], [-6.216, 4.98, 10.407], [-4.657, 2.485, 11.168], [-1.535, 0.68, 11.114], [-4.588, 0.595, 11.157], [-1.578, 2.59, 11.192], [-10.855, 0.629, 11.253], [-7.84, 2.524, 11.259], [-10.865, 2.554, 11.298], [-7.794, 0.605, 11.291], [-4.029, 0.062, 12.972], [-1.706, 0.497, 13.015], [-10.564, 0.405, 13.164], [-8.288, 0.439, 13.18], [-9.24, 2.935, 13.36], [-5.158, 2.6, 13.552], [-2.296, 3.051, 13.594], [-11.942, 2.951, 13.857], [-6.119, 0.106, 14.55], [-3.095, 0.966, 15.0], [-0.314, 0.424, 15.236], [-7.208, 2.572, 15.364], [-9.959, 0.912, 15.675], [-3.988, 3.504, 15.893], [-1.326, 2.788, 16.281], [-7.525, 0.01, 16.745], [-4.976, 0.958, 17.05], [-11.204, 3.534, 16.739], [-8.692, 2.639, 17.567], [-2.137, 0.373, 17.417], [-6.08, 3.469, 17.822], [-11.887, 1.189, 17.943], [-3.24, 2.832, 18.403], [-9.467, 0.196, 18.587], [-6.68, 0.843, 19.197], [-0.571, 3.549, 18.893], [-3.953, 0.2, 19.691], [-10.585, 2.625, 19.464], [-1.497, 1.133, 20.058], [-7.77, 3.351, 20.049], [-5.03, 2.78, 20.465], [-11.295, 0.249, 20.569], [-2.591, 3.749, 20.883], [-8.433, 0.925, 21.293]]}}, {"contact_face": "(100)", "contact_strains_percent": [1.8, 0.4], "area_angstrom2": 46.3, "formula": "Al54Au24N54V12", "electron_barrier_eV": 2.86, "hole_barrier_eV": 2.75, "interface_energy_J_per_m2": 1.79, "k_mesh": [6, 4, 1], "largest_force_eV_per_angstrom": 0.085, "relaxation_settled": true, "thickest_mixed_layer_angstrom": 0.0, "contact_atoms": 36, "contact_atoms_over_3.6_angstrom_from_the_semiconductors": 24, "structure_from_the_learned_potential": {"lattice_angstrom": [[0.0, 4.974, 0.0], [-9.318, 0.0, 0.0], [1.551, 0.008, 37.646]], "species": ["Au", "Au", "Au", "Au", "Au", "Au", "Au", "Au", "V", "V", "Al", "N", "Al", "Al", "N", "N", "N", "N", "Al", "Al", "Al", "N", "Al", "Al", "N", "N", "N", "Al", "N", "N", "N", "Al", "Al", "Al", "Al", "N", "Al", "N", "Al", "N", "Al", "N", "Al", "N", "Al", "N", "Al", "N", "Al", "N", "Al", "N", "Al", "N", "Al", "N", "Al", "N", "Al", "N", "Al", "N", "Al", "N", "Al", "N", "Al", "N", "Al", "N", "Al", "N", "Al", "N", "Al", "N", "Al", "N", "Al", "N", "Al", "N", "Al", "N", "Al", "N", "Al", "N", "Al", "N", "Al", "N", "Al", "N", "Al", "Al", "Al", "N", "N", "N", "Al", "N", "N", "N", "Al", "Al", "N", "Al", "Al", "Al", "N", "N", "N", "N", "Al", "Al", "N", "Al", "V", "V", "Au", "Au", "Au", "Au", "Au", "Au", "Au", "Au", "V", "V", "V", "V", "Au", "Au", "Au", "Au", "Au", "Au", "Au", "Au", "V", "V", "V", "V"], "cartesian_positions_angstrom": [[-1.554, 4.011, -15.46], [-3.875, 2.476, -15.362], [-8.555, 2.473, -15.356], [-6.212, 4.124, -15.312], [-4.186, 0.136, -13.736], [-8.235, 0.133, -13.734], [-6.211, 2.01, -13.372], [-1.552, 0.611, -13.225], [-2.725, 2.962, -13.017], [-0.393, 2.963, -13.015], [-6.213, 4.987, -11.321], [-6.213, 3.131, -11.237], [-3.095, 5.015, -11.173], [-0.015, 5.016, -11.172], [-3.09, 3.093, -11.178], [-0.019, 3.094, -11.179], [-4.671, 0.614, -10.359], [-7.756, 0.614, -10.359], [-7.721, 2.512, -10.36], [-4.704, 2.512, -10.359], [-1.554, 2.478, -10.256], [-1.554, 0.595, -10.225], [-4.668, 4.981, -8.526], [-7.757, 4.981, -8.526], [-7.767, 3.083, -8.554], [-4.659, 3.082, -8.553], [-1.554, 3.078, -8.494], [-1.554, 4.969, -8.445], [-6.213, 0.602, -7.64], [-3.123, 0.596, -7.618], [-9.302, 0.596, -7.618], [-6.213, 2.502, -7.634], [-9.302, 2.492, -7.613], [-3.123, 2.492, -7.613], [-6.212, 0.015, -5.827], [-6.212, 3.088, -5.844], [-3.111, 0.011, -5.814], [-3.108, 3.087, -5.832], [0.006, 0.011, -5.814], [0.002, 3.087, -5.833], [-7.765, 2.501, -4.931], [-7.765, 0.602, -4.931], [-4.659, 2.501, -4.931], [-4.659, 0.602, -4.931], [-1.553, 2.501, -4.931], [-1.553, 0.602, -4.931], [-4.659, 0.014, -3.138], [-4.659, 3.089, -3.138], [-1.553, 0.014, -3.138], [-1.553, 3.089, -3.138], [-7.765, 0.014, -3.138], [-7.765, 3.089, -3.138], [-6.212, 2.501, -2.242], [-6.212, 0.602, -2.242], [-3.106, 2.501, -2.242], [-3.106, 0.602, -2.242], [0.0, 2.501, -2.242], [0.0, 0.602, -2.242], [-3.106, 0.014, -0.448], [-3.106, 3.089, -0.448], [0.0, 0.014, -0.448], [0.0, 3.089, -0.448], [-6.212, 0.014, -0.448], [-6.212, 3.089, -0.448], [-4.659, 2.501, 0.448], [-4.659, 0.602, 0.448], [-1.553, 2.501, 0.448], [-1.553, 0.602, 0.448], [-7.765, 2.501, 0.448], [-7.765, 0.602, 0.448], [-1.553, 0.014, 2.242], [-1.553, 3.089, 2.242], [-7.765, 0.014, 2.242], [-7.765, 3.089, 2.242], [-4.659, 0.014, 2.242], [-4.659, 3.089, 2.242], [-3.106, 2.501, 3.138], [-3.106, 0.602, 3.138], [0.0, 2.501, 3.138], [0.0, 0.602, 3.138], [-6.212, 2.501, 3.138], [-6.212, 0.602, 3.138], [0.0, 0.014, 4.931], [0.0, 3.089, 4.931], [-6.212, 0.014, 4.931], [-6.212, 3.089, 4.931], [-3.106, 0.014, 4.931], [-3.106, 3.089, 4.931], [-1.558, 2.499, 5.814], [-1.555, 0.602, 5.832], [-7.759, 2.499, 5.814], [-7.763, 0.602, 5.832], [-4.658, 2.503, 5.827], [-4.659, 0.603, 5.843], [-7.748, 4.982, 7.613], [-1.568, 4.981, 7.613], [-4.658, 4.991, 7.633], [-7.747, 3.085, 7.618], [-1.568, 3.084, 7.618], [-4.658, 3.092, 7.64], [-9.316, 2.486, 8.446], [0.001, 0.595, 8.495], [-3.104, 0.599, 8.552], [-6.212, 0.598, 8.553], [-6.202, 2.497, 8.525], [-3.113, 2.497, 8.526], [-9.316, 3.085, 10.227], [-9.316, 4.968, 10.256], [-3.149, 5.002, 10.359], [-6.164, 5.002, 10.358], [-6.2, 3.104, 10.357], [-3.114, 3.104, 10.358], [-7.78, 0.609, 11.178], [-1.536, 0.609, 11.178], [-1.538, 2.532, 11.174], [-7.776, 2.532, 11.173], [-4.657, 0.648, 11.236], [-4.657, 2.504, 11.316], [-8.154, 0.477, 13.012], [-1.168, 0.476, 13.014], [-9.315, 3.099, 13.224], [-4.658, 4.509, 13.368], [-6.682, 2.638, 13.731], [-2.63, 2.636, 13.736], [-4.659, 1.649, 15.302], [-6.999, 4.976, 15.357], [-2.321, 4.976, 15.36], [-9.317, 1.533, 15.462], [-2.329, 2.561, 16.681], [-6.986, 2.559, 16.68], [-9.317, 4.045, 16.719], [-4.66, 4.078, 16.537], [-0.001, 1.738, 18.153], [-4.661, 1.748, 18.059], [-2.372, 4.878, 18.097], [-6.948, 4.876, 18.096], [-9.317, 4.223, 19.49], [-4.659, 4.234, 19.577], [-2.374, 2.391, 19.545], [-6.947, 2.39, 19.548], [-2.326, 5.046, 20.956], [-6.986, 5.044, 20.959], [-9.321, 1.555, 20.92], [-4.664, 1.589, 21.1]]}, "structure_relaxed_in_r2scan": {"lattice_angstrom": [[0.0, 4.974, 0.0], [-9.318, 0.0, 0.0], [1.551, -0.032, 37.494]], "species": ["Au", "Au", "Au", "Au", "Au", "Au", "Au", "Au", "V", "V", "Al", "N", "Al", "Al", "N", "N", "N", "N", "Al", "Al", "Al", "N", "Al", "Al", "N", "N", "N", "Al", "N", "N", "N", "Al", "Al", "Al", "Al", "N", "Al", "N", "Al", "N", "Al", "N", "Al", "N", "Al", "N", "Al", "N", "Al", "N", "Al", "N", "Al", "N", "Al", "N", "Al", "N", "Al", "N", "Al", "N", "Al", "N", "Al", "N", "Al", "N", "Al", "N", "Al", "N", "Al", "N", "Al", "N", "Al", "N", "Al", "N", "Al", "N", "Al", "N", "Al", "N", "Al", "N", "Al", "N", "Al", "N", "Al", "N", "Al", "Al", "Al", "N", "N", "N", "Al", "N", "N", "N", "Al", "Al", "N", "Al", "Al", "Al", "N", "N", "N", "N", "Al", "Al", "N", "Al", "V", "V", "Au", "Au", "Au", "Au", "Au", "Au", "Au", "Au", "V", "V", "V", "V", "Au", "Au", "Au", "Au", "Au", "Au", "Au", "Au", "V", "V", "V", "V"], "cartesian_positions_angstrom": [[-1.549, 4.073, -15.442], [-3.913, 2.553, -15.331], [-8.517, 2.555, -15.332], [-6.209, 4.256, -15.252], [-4.147, 0.205, -13.744], [-8.278, 0.206, -13.748], [-6.212, 2.057, -13.337], [-1.553, 0.594, -13.176], [-2.686, 2.953, -13.035], [-0.422, 2.953, -13.034], [-6.212, 4.999, -11.339], [-6.212, 3.139, -11.238], [-3.084, 5.015, -11.171], [-0.023, 5.015, -11.171], [-3.084, 3.1, -11.173], [-0.022, 3.1, -11.172], [-4.672, 0.618, -10.353], [-7.752, 0.618, -10.353], [-7.729, 2.514, -10.38], [-4.695, 2.514, -10.38], [-1.553, 2.487, -10.257], [-1.553, 0.609, -10.196], [-4.668, 4.985, -8.546], [-7.756, 4.985, -8.545], [-7.766, 3.085, -8.55], [-4.658, 3.085, -8.55], [-1.553, 3.084, -8.476], [-1.553, 4.973, -8.447], [-6.212, 0.602, -7.638], [-3.128, 0.597, -7.61], [-9.296, 0.597, -7.61], [-6.212, 2.504, -7.647], [-9.302, 2.496, -7.62], [-3.122, 2.496, -7.62], [-6.212, 0.016, -5.84], [-6.212, 3.087, -5.84], [-3.113, 0.011, -5.823], [-3.11, 3.088, -5.824], [0.007, 0.011, -5.823], [0.004, 3.088, -5.824], [-7.765, 2.501, -4.931], [-7.765, 0.602, -4.931], [-4.659, 2.501, -4.931], [-4.659, 0.602, -4.931], [-1.553, 2.501, -4.931], [-1.553, 0.602, -4.931], [-4.659, 0.014, -3.138], [-4.659, 3.089, -3.138], [-1.553, 0.014, -3.138], [-1.553, 3.089, -3.138], [-7.765, 0.014, -3.138], [-7.765, 3.089, -3.138], [-6.212, 2.501, -2.242], [-6.212, 0.602, -2.242], [-3.106, 2.501, -2.242], [-3.106, 0.602, -2.242], [0.0, 2.501, -2.242], [0.0, 0.602, -2.242], [-3.106, 0.014, -0.448], [-3.106, 3.089, -0.448], [0.0, 0.014, -0.448], [0.0, 3.089, -0.448], [-6.212, 0.014, -0.448], [-6.212, 3.089, -0.448], [-4.659, 2.501, 0.448], [-4.659, 0.602, 0.448], [-1.553, 2.501, 0.448], [-1.553, 0.602, 0.448], [-7.765, 2.501, 0.448], [-7.765, 0.602, 0.448], [-1.553, 0.014, 2.242], [-1.553, 3.089, 2.242], [-7.765, 0.014, 2.242], [-7.765, 3.089, 2.242], [-4.659, 0.014, 2.242], [-4.659, 3.089, 2.242], [-3.106, 2.501, 3.138], [-3.106, 0.602, 3.138], [0.0, 2.501, 3.138], [0.0, 0.602, 3.138], [-6.212, 2.501, 3.138], [-6.212, 0.602, 3.138], [0.0, 0.014, 4.931], [0.0, 3.089, 4.931], [-6.212, 0.014, 4.931], [-6.212, 3.089, 4.931], [-3.106, 0.014, 4.931], [-3.106, 3.089, 4.931], [-1.56, 2.498, 5.823], [-1.556, 0.6, 5.825], [-7.758, 2.498, 5.823], [-7.761, 0.6, 5.825], [-4.659, 2.502, 5.841], [-4.659, 0.6, 5.841], [-7.748, 4.982, 7.622], [-1.569, 4.982, 7.622], [-4.659, 4.989, 7.649], [-7.744, 3.083, 7.611], [-1.574, 3.083, 7.611], [-4.659, 3.087, 7.639], [-9.318, 2.485, 8.45], [0.0, 0.596, 8.478], [-3.104, 0.598, 8.552], [-6.213, 0.598, 8.552], [-6.203, 2.497, 8.548], [-3.114, 2.497, 8.548], [-9.318, 3.093, 10.2], [-9.318, 4.972, 10.26], [-3.141, 4.999, 10.382], [-6.176, 4.999, 10.382], [-6.199, 3.102, 10.356], [-3.118, 3.102, 10.356], [-7.787, 0.61, 11.177], [-1.53, 0.61, 11.176], [-1.53, 2.525, 11.176], [-7.787, 2.525, 11.176], [-4.659, 0.65, 11.24], [-4.659, 2.511, 11.342], [-8.185, 0.459, 13.039], [-1.132, 0.459, 13.039], [-9.318, 3.073, 13.184], [-4.658, 4.529, 13.334], [-6.723, 2.678, 13.755], [-2.595, 2.677, 13.756], [-4.66, 1.744, 15.259], [-6.963, 5.021, 15.34], [-2.355, 5.021, 15.34], [-9.318, 1.567, 15.448], [-2.304, 2.55, 16.663], [-7.02, 2.55, 16.663], [-9.316, 4.098, 16.58], [-4.657, 4.196, 16.524], [-0.003, 1.783, 18.114], [-4.661, 1.803, 18.006], [-2.36, 4.906, 18.054], [-6.954, 4.907, 18.053], [-9.314, 4.269, 19.387], [-4.655, 4.288, 19.496], [-2.366, 2.418, 19.451], [-6.96, 2.419, 19.45], [-2.286, 5.03, 20.841], [-7.006, 5.031, 20.839], [-9.333, 1.602, 20.924], [-4.673, 1.703, 20.979]]}}], "run_times": ["structure search with the learned potential PET-MAD, 7 runs (142 to 201 atoms): 435 to 992 s each on 16 vCPUs (AMD EPYC, Intel Xeon).", "r²SCAN relaxation in our DFT code, 3 runs (144 to 193 atoms): 266 to 624 s each on 16 vCPUs (AMD EPYC).", "r²SCAN single point in our DFT code (146 atoms): 1,196 s on 16 vCPUs (AMD EPYC).", "r²SCAN single point in our DFT code, 2 runs (144 to 193 atoms): 171 to 270 s each on 16 vCPUs (AMD EPYC)."]}